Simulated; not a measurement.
{"material": "amorphous SiO₂/largely crystalline HfO₂ with an oxide layer of 50% Nb and 50% P", "family": "dipole layers between amorphous silica and largely crystalline hafnia", "design": {"dopant": "P", "codopant": "Nb", "share": 50}, "added_cations_1e14_per_cm2": {"Nb": 3.63, "P": 3.63}, "method": "Learned potentials made this structure. NEP89 quenched the two films, and PET-MAD relaxed them, and then, with every mass set to 25 u, melted the middle of the stack at 5000 K, held it at 3200 K for 4.5 ps, cooled it to 1400 K in 9 ps and then to 100 K, and relaxed it. r²SCAN at 500 eV (PAW, Γ point, dipole correction) then relaxed it for up to 12 steps, towards 0.12 eV/Å. Atoms tagged 0 stayed where the potentials put them, and those tagged 2 moved as one body. The undoped stacks' and crystalline oxides' values were calculated beforehand in the DFT code, with the same PAW files. A threshold shift is the vacuum step of a blank, which is the same stack with a layer of HfO₂, less this stack's. In trials with P alone, no chain of bonds joined the silica to the hafnia in 3 of 16 cells. The shift of such a cell is that of two separate faces with the oxide between them, and not of a bonded gate stack.", "check_against_measurements": "This method missed its check: for six elements, differences between mean shifts were 0.32 V off, where 0.25 was allowed and predicting no change gives 0.44. That supports a large change's direction, and not its size. The other quantities are unchecked. No measured shift was compared for Nb. No measured shift was compared for P.", "limits": "There is no silicon channel, gate metal or fixed charge, and the layer was put at the interface by hand. The potentials have no explicit long-range electrostatics. PET-MAD's energies favour large dipoles more than r²SCAN's do, so it probably exaggerates differences between layers. The slab's free faces can set its gap. The melt's height is fixed by an assumed volume for each oxide, which the added thickness mostly repeats.", "note": "This is one small glass. Its step scatters from glass to glass by 0.6 to 1.2 V, depending on the layer, so only the mean of many is a prediction. A state's shares are as the DFT code divides it among the atoms, and another division would give other shares.", "zero_of_the_shifts": "The blank only adds HfO₂ to HfO₂, which should shift nothing, yet its vacuum step lies 0.26 ± 0.05 V from that of the stack with no layer, for an unknown cause. So the zero of these shifts is unsure by about that much, and those from the blank were mostly more negative than the measured ones.", "threshold_shift_of_all_cells_V": {"mean": -0.368, "standard_error": 0.099, "cells": 125, "mean_from_the_stack_with_no_layer": -0.098}, "r2SCAN": {"vacuum_step_hafnia_less_silica_eV": -0.575, "slab_gap_eV": 3.19, "highest_filled_state_shares": {"Si": 0.0, "O": 0.96, "Hf": 0.04, "Nb": 0.0, "P": 0.0}, "lowest_empty_state_shares": {"Si": 0.01, "O": 0.32, "Hf": 0.05, "Nb": 0.61, "P": 0.01}, "threshold_shift_V": -0.934, "largest_force_left_eV_per_angstrom": 0.09, "dopants": {"Nb": {"effective_coordination_number": 4.46, "oxygen_bond_angstrom": 1.902, "share_of_its_oxygens_on_Si": 0.28, "share_of_its_oxygens_on_Hf": 0.61}, "P": {"effective_coordination_number": 3.85, "oxygen_bond_angstrom": 1.536, "share_of_its_oxygens_on_Si": 0.2, "share_of_its_oxygens_on_Hf": 0.4}}, "Si_O_Si_bridges": 44, "oxygens_on_one_Si": 8, "O_O_bonds": 0}, "structure_from_the_learned_potentials": {"cell_angstrom": [10.5, 10.5, 30.0], "elements": "Si O O O O O O Si O Si O O Si O Si Si O O O O O O O Si O Si Si Si O Si O O Si O Si O O O Si Si O O O O O O Si Si O O O O O O Si Si O O O O O Si Si O O O O Si O Si O Si O Hf Hf O Hf Hf Hf O O Hf Hf O O Hf Hf O Hf O O O O O O O Hf O Hf Hf O O O Hf O O O O O O Hf O O Hf O O O Hf O O O Hf O O O Hf O Hf O O O O O O O Hf Hf O Hf Hf O O O O O Nb O P O O O O O P O O Nb O P P O O O O Nb O O O Nb O O O", "tags": "0001010101010001011001101010100111000001011010011110001100101100101111101222212122212212112121222111122122112211111112222221122111212121122121111111111111111111111111111111", "positions_angstrom": [[4.192, 7.309, 6.18], [10.113, 2.678, 6.856], [5.676, 0.878, 5.058], [1.045, 3.498, 14.505], [7.445, 2.252, 6.564], [4.596, 7.041, 12.036], [2.158, 2.069, 6.335], [5.67, 8.214, 11.603], [2.629, 6.923, 5.953], [0.137, 0.659, 11.448], [1.363, 6.406, 8.281], [2.582, 5.743, 10.705], [7.486, 5.762, 8.515], [6.693, 7.176, 8.402], [5.198, 10.013, 5.877], [8.172, 0.36, 9.698], [8.448, 8.192, 6.314], [7.624, 5.364, 10.118], [9.018, 5.682, 12.367], [10.499, 6.681, 5.913], [5.989, 3.708, 5.19], [0.913, 1.511, 10.337], [0.16, 6.288, 10.573], [3.377, 1.341, 7.13], [3.15, 10.148, 11.314], [1.363, 6.176, 6.653], [7.472, 1.869, 14.568], [5.959, 2.256, 5.941], [5.718, 9.595, 12.424], [1.162, 3.162, 7.016], [6.44, 9.789, 6.899], [9.058, 2.178, 14.812], [1.549, 6.641, 9.84], [2.013, 8.197, 10.119], [8.837, 1.728, 7.161], [5.156, 6.067, 5.821], [8.263, 9.516, 8.717], [6.666, 4.734, 7.561], [5.213, 7.354, 9.018], [1.14, 2.862, 12.992], [4.788, 8.552, 5.274], [4.486, 4.368, 11.86], [4.887, 5.929, 9.714], [4.737, 2.256, 7.041], [6.765, 0.577, 10.498], [1.644, 3.34, 8.572], [6.424, 5.077, 5.967], [6.217, 0.606, 12.046], [7.293, 1.008, 13.206], [0.686, 9.636, 11.613], [0.322, 1.481, 12.826], [8.926, 6.031, 7.831], [8.643, 1.626, 8.769], [3.774, 10.405, 6.547], [3.959, 2.839, 11.85], [7.588, 5.959, 11.667], [4.245, 7.67, 7.778], [7.83, 5.786, 5.466], [5.224, 8.556, 10.074], [1.404, 4.589, 6.33], [3.082, 3.183, 16.679], [0.039, 5.486, 11.967], [8.938, 6.659, 6.321], [8.978, 0.225, 6.549], [9.16, 0.344, 10.97], [2.813, 1.052, 8.628], [0.5, 3.934, 11.947], [2.144, 2.156, 9.547], [2.723, 2.645, 12.873], [4.141, 5.752, 11.141], [7.153, 7.529, 11.569], [8.029, 9.513, 7.106], [3.541, 6.824, 19.902], [9.55, 1.497, 24.515], [4.302, 9.33, 23.414], [0.803, 7.891, 24.938], [6.051, 1.495, 24.516], [0.479, 6.245, 18.138], [9.55, 6.746, 24.514], [4.189, 9.355, 21.214], [2.552, 8.214, 23.122], [7.8, 9.333, 23.417], [2.551, 6.743, 24.511], [6.415, 5.766, 19.207], [0.798, 5.45, 24.881], [0.801, 4.08, 23.412], [0.692, 3.062, 19.29], [7.796, 5.453, 24.887], [4.617, 5.955, 18.401], [0.856, 9.44, 21.233], [7.802, 2.645, 24.941], [6.669, 3.26, 14.501], [6.051, 2.966, 23.126], [10.39, 2.708, 17.442], [7.802, 7.894, 24.942], [4.3, 7.891, 24.94], [7.799, 4.083, 23.415], [6.154, 5.205, 16.552], [7.757, 5.005, 17.813], [5.869, 10.458, 20.79], [8.991, 6.819, 17.802], [2.551, 2.963, 23.12], [4.299, 2.642, 24.94], [9.46, 5.706, 20.907], [7.796, 0.204, 24.89], [9.539, 0.244, 22.93], [4.56, 3.812, 18.567], [0.907, 6.703, 20.519], [0.803, 2.642, 24.939], [2.546, 0.239, 22.929], [2.494, 5.248, 20.81], [8.454, 7.242, 20.409], [4.277, 4.328, 21.179], [2.551, 4.757, 15.569], [7.454, 9.113, 16.84], [0.974, 6.1, 13.152], [10.162, 1.737, 20.252], [0.801, 9.33, 23.413], [9.55, 8.218, 23.126], [6.046, 0.242, 22.93], [0.798, 0.2, 24.883], [4.301, 4.08, 23.413], [2.547, 5.489, 22.928], [7.753, 9.826, 21.246], [9.765, 4.774, 19.066], [6.051, 6.743, 24.514], [6.045, 5.492, 22.928], [7.999, 8.375, 18.769], [1.219, 8.14, 18.335], [1.881, 4.855, 18.882], [4.301, 0.2, 24.885], [4.212, 4.528, 14.457], [6.052, 8.216, 23.126], [6.315, 9.803, 18.927], [9.538, 5.493, 22.929], [6.2, 3.731, 20.298], [9.683, 10.458, 20.764], [9.55, 2.967, 23.126], [2.551, 1.494, 24.513], [2.462, 8.552, 20.363], [4.3, 5.449, 24.884], [2.914, 9.694, 18.801], [7.894, 4.316, 21.273], [0.821, 4.104, 21.212], [3.341, 2.749, 10.39], [4.218, 7.853, 15.885], [5.097, 7.728, 17.526], [1.48, 7.444, 13.803], [2.58, 2.277, 18.948], [3.391, 6.066, 16.804], [0.986, 0.089, 17.377], [4.972, 9.628, 15.677], [0.46, 8.274, 14.415], [2.127, 9.117, 11.392], [7.327, 3.356, 18.689], [6.65, 5.343, 12.834], [6.128, 10.323, 16.965], [4.639, 1.417, 17.674], [3.741, 2.598, 17.972], [1.863, 9.452, 17.636], [9.351, 9.647, 19.013], [2.306, 8.137, 12.616], [8.649, 4.582, 16.008], [2.636, 6.856, 14.655], [10.029, 3.438, 15.841], [5.092, 1.762, 12.156], [5.392, 6.977, 14.752], [5.773, 1.831, 20.515], [5.944, 5.029, 14.614], [0.717, 5.204, 16.406], [6.96, 1.144, 15.93], [2.584, 8.87, 16.407]]}, "structure_after_r2SCAN": {"cell_angstrom": [10.5, 10.5, 30.0], "elements": "Si O O O O O O Si O Si O O Si O Si Si O O O O O O O Si O Si Si Si O Si O O Si O Si O O O Si Si O O O O O O Si Si O O O O O O Si Si O O O O O Si Si O O O O Si O Si O Si O Hf Hf O Hf Hf Hf O O Hf Hf O O Hf Hf O Hf O O O O O O O Hf O Hf Hf O O O Hf O O O O O O Hf O O Hf O O O Hf O O O Hf O O O Hf O Hf O O O O O O O Hf Hf O Hf Hf O O O O O Nb O P O O O O O P O O Nb O P P O O O O Nb O O O Nb O O O", "tags": "0001010101010001011001101010100111000001011010011110001100101100101111101222212122212212112121222111122122112211111112222221122111212121122121111111111111111111111111111111", "positions_angstrom": [[4.192, 7.309, 6.18], [10.113, 2.678, 6.856], [5.676, 0.878, 5.058], [0.965, 3.495, 14.522], [7.445, 2.252, 6.564], [4.587, 7.038, 12.038], [2.158, 2.069, 6.335], [5.665, 8.207, 11.608], [2.629, 6.923, 5.953], [0.126, 0.649, 11.455], [1.363, 6.406, 8.281], [2.575, 5.735, 10.707], [7.486, 5.762, 8.515], [6.693, 7.176, 8.402], [5.198, 10.013, 5.877], [8.165, 0.36, 9.7], [8.448, 8.192, 6.314], [7.596, 5.355, 10.122], [8.992, 5.636, 12.361], [10.499, 6.681, 5.913], [5.989, 3.708, 5.19], [0.904, 1.483, 10.328], [0.147, 6.268, 10.57], [3.377, 1.341, 7.13], [3.151, 10.114, 11.337], [1.363, 6.176, 6.653], [7.411, 1.844, 14.596], [5.959, 2.256, 5.941], [5.716, 9.589, 12.427], [1.162, 3.162, 7.016], [6.44, 9.789, 6.899], [8.992, 2.155, 14.854], [1.539, 6.628, 9.847], [1.987, 8.185, 10.142], [8.837, 1.728, 7.161], [5.156, 6.067, 5.821], [8.263, 9.516, 8.717], [6.666, 4.734, 7.561], [5.213, 7.354, 9.018], [1.109, 2.86, 13.017], [4.788, 8.552, 5.274], [4.469, 4.364, 11.876], [4.877, 5.931, 9.716], [4.737, 2.256, 7.041], [6.76, 0.582, 10.5], [1.644, 3.34, 8.572], [6.424, 5.077, 5.967], [6.196, 0.604, 12.045], [7.26, 1.02, 13.206], [0.683, 9.632, 11.641], [0.298, 1.477, 12.83], [8.926, 6.031, 7.831], [8.643, 1.626, 8.769], [3.774, 10.405, 6.547], [3.928, 2.839, 11.87], [7.552, 5.933, 11.691], [4.245, 7.67, 7.778], [7.83, 5.786, 5.466], [5.224, 8.552, 10.076], [1.404, 4.589, 6.33], [2.982, 3.137, 16.72], [0.014, 5.467, 11.964], [8.938, 6.659, 6.321], [8.978, 0.225, 6.549], [9.156, 0.328, 10.966], [2.813, 1.052, 8.628], [0.496, 3.923, 11.945], [2.131, 2.149, 9.549], [2.696, 2.643, 12.904], [4.134, 5.748, 11.146], [7.142, 7.51, 11.578], [8.029, 9.513, 7.106], [3.389, 6.75, 20.004], [9.396, 1.409, 24.604], [4.148, 9.242, 23.504], [0.649, 7.803, 25.028], [5.897, 1.407, 24.605], [0.346, 6.17, 18.221], [9.396, 6.658, 24.603], [4.047, 9.274, 21.302], [2.398, 8.126, 23.211], [7.646, 9.245, 23.507], [2.397, 6.655, 24.6], [6.257, 5.673, 19.287], [0.644, 5.362, 24.97], [0.647, 3.992, 23.502], [0.571, 2.976, 19.354], [7.642, 5.365, 24.977], [4.456, 5.891, 18.511], [0.698, 9.36, 21.326], [7.648, 2.557, 25.031], [6.6, 3.234, 14.542], [5.897, 2.878, 23.215], [10.307, 2.655, 17.489], [7.648, 7.806, 25.031], [4.146, 7.803, 25.029], [7.645, 3.995, 23.505], [6.058, 5.145, 16.602], [7.631, 4.942, 17.905], [5.725, 10.382, 20.88], [8.873, 6.764, 17.885], [2.397, 2.875, 23.21], [4.145, 2.554, 25.029], [9.327, 5.598, 20.997], [7.642, 0.116, 24.979], [9.385, 0.156, 23.02], [4.432, 3.738, 18.635], [0.758, 6.616, 20.625], [0.649, 2.554, 25.028], [2.392, 0.151, 23.018], [2.342, 5.174, 20.912], [8.307, 7.115, 20.467], [4.126, 4.245, 21.254], [2.477, 4.719, 15.621], [7.344, 9.056, 16.924], [0.932, 6.095, 13.154], [10.049, 1.651, 20.32], [0.647, 9.242, 23.503], [9.396, 8.13, 23.216], [5.892, 0.154, 23.019], [0.644, 0.112, 24.972], [4.147, 3.992, 23.502], [2.394, 5.401, 23.018], [7.606, 9.724, 21.318], [9.637, 4.697, 19.138], [5.897, 6.655, 24.604], [5.891, 5.404, 23.017], [7.865, 8.309, 18.876], [1.118, 8.051, 18.46], [1.754, 4.782, 18.971], [4.147, 0.112, 24.975], [4.136, 4.513, 14.498], [5.898, 8.128, 23.216], [6.201, 9.773, 19.0], [9.384, 5.405, 23.018], [6.06, 3.662, 20.382], [9.541, 10.389, 20.864], [9.396, 2.879, 23.216], [2.397, 1.406, 24.602], [2.314, 8.48, 20.467], [4.146, 5.361, 24.974], [2.765, 9.653, 18.92], [7.751, 4.226, 21.36], [0.677, 4.015, 21.291], [3.3, 2.757, 10.414], [4.126, 7.8, 15.98], [4.999, 7.636, 17.626], [1.434, 7.433, 13.817], [2.452, 2.197, 18.973], [3.285, 6.003, 16.875], [0.83, -0.025, 17.456], [4.858, 9.57, 15.79], [0.407, 8.28, 14.389], [2.117, 9.095, 11.42], [7.206, 3.292, 18.779], [6.622, 5.349, 12.884], [6.05, 10.295, 17.034], [4.532, 1.365, 17.713], [3.623, 2.535, 18.018], [1.736, 9.372, 17.75], [9.24, 9.546, 19.123], [2.291, 8.11, 12.64], [8.556, 4.52, 16.109], [2.561, 6.838, 14.7], [9.954, 3.41, 15.898], [5.056, 1.747, 12.141], [5.315, 6.948, 14.838], [5.664, 1.753, 20.597], [5.872, 5.006, 14.671], [0.63, 5.159, 16.471], [6.872, 1.065, 15.919], [2.48, 8.774, 16.542]]}, "run_times": ["melt and quench of 2 cells with the learned potential PET-MAD, 64 runs (172 atoms): 2,159 to 6,848 s each on 4 vCPUs (AMD EPYC, Intel Xeon).", "r²SCAN relaxation, 127 runs (172 atoms): 137 to 785 s each on 16 vCPUs (AMD EPYC, Intel Xeon).", "HSE06 single point, 4 runs (172 atoms): 536 to 922 s each on 16 vCPUs (AMD EPYC, Intel Xeon)."]}